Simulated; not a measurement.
{"formula": "AgScCr2O8·2H2O", "space_group": "P-1", "property": "lattice thermal conductivity", "of": {"temperature_K": 300}, "method": {"name": "the phonons' Boltzmann equation with three-phonon, four-phonon and isotope scattering, and wave-like tunnelling between branches, on forces from r²SCAN", "program": "The DFT code, phono3py 4.13 and FourPhonon 1.3, with our own scripts for the force constants", "known_error": "In our tests near 300 K, some in PBEsol, crystals that were too anharmonic for this method or had imaginary modes came out at 0.3 to 4 times the measured value."}, "notes": ["An element's sites are numbered in the order in which the structure lists them.", "Wavevectors q are in the reciprocal axes of the conventional cell.", "The remaining notes are on the crystal's structure and ground state.", "The gap in r²SCAN is typically 20 to 30% too narrow, by our tests."], "caution": "Some of these results are doubtful; see the notes after them.", "structure": {"cell": {"a": 5.585, "b": 6.04, "c": 7.32, "alpha": 110.95, "beta": 90.16, "gamma": 117.43}, "sites": [["Ag", "1a", 0, 0, 0], ["Sc", "1b", 0, 0, 0.5], ["Cr", "2i", 0.3647, 0.7627, 0.1825], ["O", "2i", 0.1744, 0.9201, 0.2474], ["O", "2i", 0.2196, 0.4201, 0.5613], ["O", "2i", 0.2153, 0.4786, 0.2118], ["O", "2i", 0.319, 0.0367, 0.6759], ["O", "2i", 0.3883, 0.7025, 0.9539], ["H", "2i", 0.2415, 0.493, 0.459], ["H", "2i", 0.2938, 0.5633, 0.697]], "relaxed_in": "r²SCAN", "starting_structure": "a measured one from the Crystallography Open Database"}, "values": {"conductivity_W_per_m_K": null}, "ground_state": {"method": "r²SCAN", "program": "dft", "energy_above_hull_meV_per_atom": 0, "magnetic_order": "none"}, "notes_on_the_results": {"notes": ["The conductivity isn't settled, since the calculation gives its phonons a mean width of 36.1% of their frequencies, counting none as over 100%, which is too wide for the method, whose limit is 8%. That width may be the method's error, since the crystal has stiff bonds, with phonons up to 3518 cm⁻¹, and where such bonds swing, as in a molecular ion, this method can overstate four-phonon scattering. Without four-phonon scattering, whose calculated rates are unsure once they are so high, the mean width would be 6.0%. The fitted force constants give no imaginary phonon.", "The solution itself came to 1.36 W/(m K), as a mean over directions. That and the figures below may be far off, and count as no values. In our tests, crystals that were too anharmonic mostly came out at 0.4 to 0.9 times their measured conductivities, but CuI at 4 times. The force constants were fitted to the forces in 142 randomly displaced supercells, with Born charges found by perturbation theory with r²SCAN.", "By direction, the solution came to 1.06 W/(m K) along a, 1.21 along b and 1.82 along c, and its principal values are 1.03, 1.18 and 1.88. The lowest lies 13° from a.", "The heat capacity is 2.43 MJ/(m³ K). In displacements as large as classical thermal motion's, the cubic forces are 17% of the harmonic ones. The strongest bonds set that figure, which says little of a loosely held atom. Over all the modes, most of which carry little heat, the phonons' widths are on average 36.1% of their frequencies, and would be 6.0% without four-phonon scattering. Four-phonon collisions make 58% of the scattering of those that carry the heat.", "Half of the heat is carried by phonons below 42 cm⁻¹, and nine tenths below 276, in a spectrum that reaches 3518 and whose widest gap runs from 1546 to 3400. Half is carried by free paths of over 2.6 nm, in modes that hold 0.68% of the heat capacity. Half is carried by phonons that are faster than 2.2 km/s, and half by those that live longer than 1.3 ps. These medians follow whichever modes still carry the heat, so more scattering can raise them.", "By frequency, in steps of 100 cm⁻¹ from zero, the shares of the heat are 72, 13, 6, 1, 2, 0, 0, 0 and 4%, with 2% above 900. By branch, counted from the lowest at each wavevector, the first 6 carry 23, 26, 15, 3, 3 and 2%, and the other 48 together 29%.", "These are the 8 modes with the largest shares of the heat on this mesh of 441 wavevectors, each with its number of equivalent wavevectors, its frequency, speed and lifetime, and their joint share: branch 2 at q = (0, 1/7, 0), ×2, 26 cm⁻¹, 2.5 km/s, 12 ps, 4.1%; branch 2 at q = (1/9, 0, 0), ×2, 22 cm⁻¹, 2.9 km/s, 8.0 ps, 3.4%; branch 1 at q = (0, 0, 1/7), ×2, 16 cm⁻¹, 2.9 km/s, 7.8 ps, 3.1%; branch 1 at q = (1/9, 0, 0), ×2, 13 cm⁻¹, 2.9 km/s, 6.9 ps, 3.1%; branch 3 at q = (1/9, −1/7, 0), ×2, 42 cm⁻¹, 3.9 km/s, 2.5 ps, 2.3%; branch 3 at q = (0, 0, 1/7), ×2, 38 cm⁻¹, 5.0 km/s, 1.7 ps, 2.0%; branch 3 at q = (0, 1/7, 0), ×2, 39 cm⁻¹, 3.9 km/s, 2.5 ps, 2.0%; branch 3 at q = (0, 1/7, −1/7), ×2, 43 cm⁻¹, 4.0 km/s, 1.9 ps, 1.8%. The modes nearest Γ also stand for the longer waves that the mesh misses, so their shares, and those of the lowest frequencies, depend on the mesh. The four-phonon rates are sampled at random, so the lifetime and share of a mode that is scattered mostly that way can be far off.", "It would be 47% higher without four-phonon scattering, the same with one isotope of each element, and the same by relaxation times. Tunnelling between modes gives 77% of it, or 1.1 W/(m K), which is left out of the shares of the heat above. Our own correction for the longest sound waves, which phono3py's mesh samples poorly, gives 4% of the conductivity. In grains of 100 nm, whose walls scatter every phonon, it is 1.34 W/(m K), or 99% as much. That includes 1.1 W/(m K) of tunnelling, which was calculated again with the walls' scattering added to the modes' widths. Of the heat in those grains, tunnelling aside, half is carried below 44 cm⁻¹ and nine tenths below 289, and the lowest three branches carry 61%. With tunnelling, the conductivity within such a grain is 1.04 W/(m K) along a, 1.19 along b and 1.79 along c. Tunnelling isn't calculated again for the mean values without four-phonon scattering and with one isotope of each element, but is held at 1.1 W/(m K).", "By the fitted force constants, the lowest optical mode at Γ is 59 cm⁻¹, with 74% of its kinetic energy on Ag and 15% on O; and the lowest mode of the waves that double the cell, at q = (1/2, 0, 1/2), is 40 cm⁻¹, with 73% of its kinetic energy on O (42% on O5 and 12% on O4) and 18% on Cr. A mode can be low because its atoms are heavy, so these shares needn't show which atom is held most loosely.", "At 300 K its phonons are strongly damped. Heat then also shifts their frequencies, which is left out, and can change the value by a third or more. The widths and the four-phonon share may be too high, and the conductivity too low, since the crystal has stiff bonds, with phonons up to 3518 cm⁻¹, and where such bonds swing, as in a molecular ion, this method can overstate four-phonon scattering. Hydrogen's zero-point motion is large, and its effect on the force constants is left out. In our test, r²SCAN gave LiH 1.5 times its measured conductivity, and NaH 3 times a pressed pellet's.", "A separate calculation of its harmonic spectrum, by frozen waves, found no imaginary mode at its own wavevectors."]}, "run_times": {"this_property": ["Drawing of randomly displaced supercells: 4 s on 4 vCPUs (AMD EPYC).", "r²SCAN single point, 146 runs: from 8 s (54 atoms, 12 k-points) to 27 s (90 atoms, 16 k-points) on 16 vCPUs (AMD EPYC), summing to 35 min.", "r²SCAN DFPT permittivity and Born charges with their ground state (18 atoms, 80 k-points, further k-points of its own for the field's response): 29 s on 16 vCPUs (AMD EPYC).", "phono3py and FourPhonon, phonon Boltzmann transport with three-phonon scattering and randomly sampled four-phonon processes, after a fit of force constants to given forces (18 atoms, 441 three-phonon q-points): 14 min on 16 vCPUs (AMD EPYC).", "Together these used 13 vCPU-hours."]}}